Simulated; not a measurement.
{"formula": "CsScP2S7", "space_group": "C2", "property": "spin–orbit splittings at the band edges", "method": {"name": "r²SCAN with spin–orbit coupling", "program": "dft", "known_error": "In our tests on 11 semiconductors with no atom heavier than tellurium, r²SCAN's split-off energies were typically 5% under the measured ones (in Carrier and Wei, arXiv:cond-mat/0403409), while its gaps are usually too narrow, and its spin splittings have had only one test against measurement (Sakano et al., arXiv:1205.3005)."}, "notes": ["The bands, and so the gap, were made self-consistent with spin–orbit coupling, with no atom moved.", "Coordinates of k are in the reciprocal axes of the conventional cell.", "The remaining notes are on the crystal's structure and ground state.", "The gap in r²SCAN+rVV10 is typically 20 to 30% too narrow, by our tests."], "values": {"r²SCAN_gap_without_the_coupling_eV": 2.33, "r²SCAN_gap_with_the_coupling_eV": 2.33, "valence_top_at": "Γ", "conduction_bottom_at": "near k = (0.04, 0, −0.15)", "valence_spin_splitting_meV": 0, "valence_spin_splitting_coefficient_α_eV_Å": "under 0.05", "conduction_spin_splitting_meV": 0}, "structure": {"cell": {"a": 8.748, "b": 9.803, "c": 6.643, "beta": 98.45}, "sites": [["Cs", "2a", 0, 0, 0], ["Sc", "2b", 0, 0.6077, 0.5], ["P", "4c", 0.1946, 0.2539, 0.5877], ["S", "2b", 0, 0.1216, 0.5], ["S", "4c", 0.1277, 0.4166, 0.7385], ["S", "4c", 0.1651, 0.6362, 0.2134], ["S", "4c", 0.2037, 0.7831, 0.6622]], "relaxed_in": "r²SCAN+rVV10", "starting_structure": "a calculated one from the Open Quantum Materials Database"}, "ground_state": {"method": "r²SCAN+rVV10", "program": "dft", "energy_above_hull_meV_per_atom": 0, "magnetic_order": "none"}, "notes_on_the_results": {"notes": ["Without the coupling, neither edge is a threefold level that lies clear of the other bands, so no split-off energy is given.", "Spins at the valence edge: the band's two branches lie within 1 meV of each other. Near Γ they have no splitting that is linear in k, or one with a coefficient under 0.05 eV Å. The fit gives about 0.027, which is too small to be resolved here.", "Spins at the conduction edge: the band's two branches lie within 1 meV of each other. The edge lies 0.138 Å⁻¹ from Γ, where time reversal makes them meet, and 1.0 meV lower than the band there. That is more than the splitting, so the edge has been moved by something else, and no linear coefficient describes it."]}, "run_times": {"this_property": ["r²SCAN single point, 2 runs (11 atoms): 15 s (36 k-points) and 18 s (150 k-points) on 4 vCPUs.", "r²SCAN single point with band energies (11 atoms, 36 k-points, bands at 89 k-points): 12 s on 16 vCPUs (AMD EPYC).", "r²SCAN single point with band energies (11 atoms, 36 k-points, bands at 5 k-points): 7 s on 4 vCPUs (AMD EPYC).", "r²SCAN+SOC single point with band energies (11 atoms, 36 k-points, with a search for the band edges over many further k-points): 20 s on 16 vCPUs (AMD EPYC).", "Together these used 11 vCPU-minutes."]}}